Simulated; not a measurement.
{"formula": "Li4Sn3S8", "space_group": "R-3m", "property": "Mössbauer parameters", "of": {"nucleus": "119Sn"}, "method": {"name": "r²SCAN", "program": "dft", "known_error": "In our tests its isomer shifts missed 27 measured ones by 0.12 mm/s on average, and its splittings were typically a quarter off, and too large for tin(II)."}, "notes": ["The parameters are for atoms at rest. Velocities are for the γ ray of 23.87 keV. The splitting has the sign of eQVzz, for the excited level's tabulated quadrupole moment Q of −132 mb (Stone, IAEA, INDC(NDS)-0833, 2021).", "The isomer shift is against CaSnO₃ or SnO₂, from the density at the nucleus by a straight line that is fitted to the measured shifts of 27 sites. How well it ranks similar crystals hasn't been tested.", "Spin–orbit coupling is left out, which can move the gradients at and beside Sn. In our tests it moved some heavy elements' by next to nothing, and Bi's in Bi₂Se₃ by over half.", "The remaining notes are on the crystal's structure and ground state.", "The gap in r²SCAN is typically 20 to 30% too narrow, by our tests."], "values": {"sites": {"Sn": {"isomer_shift_mm_per_s": 1.05, "quadrupole_splitting_mm_per_s": -0.51, "Vzz_1e21_V_per_m2": 6.17, "asymmetry": 0.02, "Vzz_axis": "towards a neighbouring S"}}}, "structure": {"cell": {"a": 7.394, "c": 19.313}, "sites": [["Li", "3a", 0, 0, 0], ["Li", "3b", 0, 0, 0.5], ["Li", "6c", 0, 0, 0.3666], ["Sn", "9d", 0.5, 0, 0.5], ["S", "6c", 0, 0, 0.2422], ["S", "18h", 0.1605, 0.8395, 0.0911]], "relaxed_in": "r²SCAN", "starting_structure": "a calculated one from the Alexandria database"}, "ground_state": {"method": "r²SCAN", "program": "dft", "energy_above_hull_meV_per_atom": 13, "magnetic_order": "none"}, "notes_on_the_results": {"notes": ["By Löwdin's projections, Sn's valence shell holds 1.15 s and 1.97 p electrons, of which the p orbital along the axis of Vzz holds 0.63 electrons, and the two across it 0.67 each on average. These counts move charge from anions to cations, so they compare only between sites with like neighbours, and to about 0.03 electron. In our tests an imbalance of under 0.2 electron followed the gradient poorly. In a few test crystals an s electron was worth about +3.6 mm/s of shift, and a p electron −0.4."]}, "run_times": {"this_property": ["r²SCAN single point with electric field gradients (15 atoms, 5×5×5 k-mesh): 12 s on 4 vCPUs (Intel Xeon).", "r²SCAN single point (15 atoms, 5×5×5 k-mesh): 10 s on 4 vCPUs (AMD EPYC).", "Together these used 88 vCPU-seconds."]}}